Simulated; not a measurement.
{"formula": "Ca6Ga2Ge", "space_group": "Immm", "property": "magnetic ground state among collinear orders", "method": {"name": "r²SCAN", "program": "dft", "known_error": "On metals with no moment on V to Ni or in an f shell in our tests, it told rightly whether a magnet has a net moment or is an antiferromagnet in 4 of 7, gave moments to 7 of 18 that have no magnetic order, and made weak magnets' moments several times too large. Its competing phases and elements may have used any of our builds. Put on one zero, their energies agreed within 0.13 meV per atom in nine of ten, but about one magnetic run in fifty ended in another state."}, "notes": ["The moments are spins alone, and a site's is that within a sphere whose radius is about 0.4 of its atom's shortest bond.", "A label such as Ca3 counts that element's sites, in the structure's order."], "caution": "Some of these results are doubtful; see the notes after them.", "structure": {"cell": {"a": 9.883, "b": 10.05, "c": 10.805}, "sites": [["Ca", "8l", 0, 0.3082, 0.2528], ["Ca", "8m", 0.1911, 0, 0.1623], ["Ca", "8n", 0.2667, 0.3258, 0], ["Ga", "4g", 0, 0.1706, 0], ["Ga", "4i", 0, 0, 0.385], ["Ge", "2b", 0, 0.5, 0.5], ["Ge", "2d", 0.5, 0, 0.5]], "relaxed_in": "r²SCAN", "starting_structure": "a calculated one from the Alexandria database"}, "values": {"magnetic_order": "antiferromagnetic", "kind_of_order_is_decided_in_this_method": true, "net_moment_μB_per_formula_unit": 0.0, "site_moments_μB": {"Ca3": [0.02, -0.02]}, "list_of_orders": [{"order": "the ground state's order (spins opposed in all of the Ca3–Ca3 pairs at 3.50 Å)", "energy_meV_per_magnetic_atom": -17.4}, {"order": "parallel spins", "energy_meV_per_magnetic_atom": 0}, {"order": "spins opposed in all of the Ca2–Ca2 pairs at 3.52 Å", "energy_meV_per_magnetic_atom": 12.1}]}, "ground_state": {"method": "r²SCAN", "program": "dft", "energy_above_hull_meV_per_atom": 89}, "notes_on_the_results": {"notes": ["By their coarse meshes of k-points, the list's energies can be several meV off.", "Spins are opposed in all of the Ca3–Ca3 pairs at 3.50 Å and in all at 4.61 Å. Each spin is spread over several atoms or lies between them. The spin density's absolute value adds up to 1.39 μB per formula unit, and the moments within atomic spheres, without their signs, to 0.03. The state that counts as parallel spins has a net moment of 0.90 μB per formula unit, though part of that state's own spin density is opposed, so that its absolute value adds up to 1.47. DFT often gives a metal weak moments that the real one lacks, so this one's may not be real.", "This is the lowest state found from 18 collinear starts. The list's distances and energies, per magnetic atom, are from rougher runs with fewer k-points, on the structure relaxed from parallel spins. With the two compared states relaxed and with the full k-points, this state lies 23 meV per magnetic atom below parallel spins. Most of the moment lies outside the spheres of the atoms that count as magnetic, so these energies aren't couplings between those atoms' spins. The list leaves out the starts that lost their opposed spins, or that were compared only on other k-points. The atoms that count as magnetic here are 1/3 of the Ca."]}}